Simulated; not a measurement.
{"title": "A matched pair for the selective deposition of Mo: Mo(PhEt)₂, with EtOH as the inhibitor, on W(110) and on Si₃N₄", "precursor": "Mo(PhEt)₂ [bis(ethylbenzene)molybdenum]", "inhibitor": "EtOH [ethanol]", "co-reactant": "H₂ [hydrogen]", "series": ["Selective deposition: each precursor, after EtOH [ethanol], on two surfaces. The first is bare W(110), and the second is amorphous Si₃N₄ with 4.3 NH₂ and 4.3 NH per nm²", "Selective deposition: Mo(PhEt)₂ [bis(ethylbenzene)molybdenum], after each inhibitor, on two surfaces. The first is bare W(110), and the second is amorphous Si₃N₄ with 4.3 NH₂ and 4.3 NH per nm²"], "method": "Plane-wave PAW DFT, on periodic slabs. Learned potentials quenched any glass and proposed the poses and paths, and r²SCAN+rVV10 refined the lowest, so it gives the structures, bond lengths and charges. The other functionals' energies are single points on those structures, with hybrids only where the slab has a gap. A lower pose or path may exist, and only a few sorts of first reaction were searched. On a layer those were up to three sorts at what is left of the surface, and one attack on the inhibitor.", "known_errors": "Such calculations failed our test of whether they predict a measured selectivity. A kinetic rule, which we fixed beforehand, turned their energies into a call of growth on one surface, on the other, or with no selectivity. It was right for 22 of 50 published cases (44%), where always saying “no selectivity” is right for 25. Of the 25 selective cases it got 6 and had 3 backwards, and it called 9 of the other 25 selective. Where all the functionals agreed it was right for 19 of 38. On 24 further cases it got 11, as does that same guess. This tests the slabs, the energies and that rule together, and says nothing of any one energy's accuracy. The simpler comparisons of rates that are given here weren't tested themselves, and neither they nor the methods' agreement should be read as a forecast of whether or where a film grows. Each surface is one small, ideal patch, which is taken to stay as it is. A rate is that of the most reactive site that was found, however scarce, so a face with few such sites can seem as reactive as one with many. Steps, grain boundaries, dirt, later reactions, the precursor's decomposition in the gas and the growth of nuclei are left out, so a ratio of first steps' rates isn't a film's selectivity. This method's transition states missed our check against measurements: r²SCAN+rVV10 put 18 of 19, mostly of small molecules on silicon and metals, lower against the gas than experiments do, and was off by 0.38 eV on average (76% of their mean size, or 3.7 decades in a rate at 250 °C), and rev-vdW-DF2 by 0.30 eV (59%). A second check judged r²SCAN+rVV10's mean errors by pass marks that we fixed beforehand. Its measurements are mostly of small molecules, and its desorptions mostly of weakly bound ones, near 200 K. The 55 free-energy barriers to desorption from metals were 22% off, mostly too high, which passes, but is no better than guessing one value for all (rev-vdW-DF2 was 30% off, mostly too low, and misses). Without Au and Ag r²SCAN+rVV10's error is 32%, which would miss. The 31 on bare oxides and graphite were 18% off, which passes (rev-vdW-DF2 was 29% off, and misses). The 20 prefactors of desorption were 1.5 decades off, mostly too high, which only just passes, but is no better than guessing one value for all. The 16 free-energy barriers to a first reaction on metals were 26% off, mostly too low, which misses (rev-vdW-DF2 was 26% off, mostly too low, and misses). The 14 free-energy barriers to a layer's decomposition on metals were 51% off, mostly too high, which misses, and is no better than guessing one value for all (rev-vdW-DF2 was 50% off, and misses). The worst was four times too high, in a perfect layer that left its fragments no free site, and 3 more layers gave no value. The 10 chances that a precursor reacts at a collision were 4.2 decades off, too high in 8, which misses, and is no better than guessing one value for all (rev-vdW-DF2 was 4.0 decades off, too high in 8, and misses). About half of those references are our estimates from the dose that saturates a face, whereas the calculation is for its best site. The 12 chances that H₂ or CH₄ reacts at a collision with a metal were 1.6 decades off, too high in 12, which passes (rev-vdW-DF2 was 1.0 decades off, too high in 10, and passes). The 43 full layers' densities were 27% off, which misses. On metals the outcome was right for 42 of 43 molecules that react on heating, and 18 of 27 that leave whole, which misses. Another 5 of its slowest cases hadn't ended. No rate was checked for a precursor of Mo, Ru or Hf, on a native oxide, or for any precursor on a layer. The Si₃N₄ slab isn't in its lowest form. The values here count from the slab as it was prepared, unless they say otherwise.", "definitions": "Energies are electronic ones, in eV, with no zero-point term. A binding energy, a top and a reaction energy count from the surface and the molecule apart, and are negative where they lie lower. A reaction's top is its highest saddle, or what stands in for one, and its products may lie higher still. Its barrier is that top above the whole molecule's bound state, as it's given. No barrier was searched between that state and the gas or a path's start, so the desorption barrier is taken as the binding's size. A reaction's values are those of the site where its path was followed, and its product may lie lower at another. A table of the fastest reaction's rates takes each method's own fastest at each temperature. But on a layer each reaction's way in from the gas was followed too, and gives the top where it's the harder step. A layer's loss counts from the intact layer, with any co-reactant apart. It's that of one of the better-held molecules, so a weaker one may go sooner, and the last ones later. A method that has no value for it is given r²SCAN+rVV10's in the fates. Those and the uptakes are a freshly dosed layer's, before any co-reactant. A star marks what is bound to the surface, and ·H a molecule or ligand that has taken up a hydrogen.", "rates": {"about": "Rates are by transition-state theory, from each named method's energies on r²SCAN+rVV10's structures, with a value for each temperature. The spread is the range of the methods' logarithms. rev-vdW-DF2 and optB88-vdW are close kin, so their agreement shows little. Gases are ideal, with their translation, rigid rotation, symmetry number and spin. Calculated vibrations are r²SCAN+rVV10's harmonic ones, of the whole molecule and of the surface's light atoms that it engages. A small imaginary one counts as real, and any under 50 cm⁻¹ is raised to that. Estimated vibrations come from a rule of ours, which turns a gas's rigid motions into soft vibrations and is fitted to calculated ones, so their prefactors are only typical ones. On 919 calculated states, most of them outside that fit, it misses the free energy's thermal part by 12% on average (about 13-fold in a rate at 280 °C), and by far more with bulky ligands, so it's shifted to match a like calculated state where there is one. For a bulky precursor that is bonded or reacting on an insulator's layer, that shift instead comes from fits of ours to how tightly its structure is held, made on about 4,000 calculated states. With each face left out in turn, they miss those states' thermal part by 5% on average (about threefold in a rate at 250 °C). They're less sure in the most crowded states, and at a top that is no saddle. On a conductor's layer the same fits are used, and are less sure, since they were made on insulators. They're corrected there by half of their mean miss on the clean face, for that precursor or else for others. Every site is taken to cover 0.2 nm², to match the calculated one, to ignore its neighbours and to trap each molecule that strikes it while it's empty. Desorption follows from that by detailed balance. “At once” marks a constant over kT/h, about 10¹³ s⁻¹, where this theory fails and no spread is given. A reaction's rate is how fast an unreacted site is converted for good, if that were its only reaction. A product can fall back until its by-product leaves, or until a further step uses it up, which is assumed to take a second. Only the time that a site spends unreacted is counted, so a rate can exceed that step's. A layer's group that leaves as a molecule counts as lost only once it's in the gas. An H atom that splits off an arriving molecule on a metal is assumed not to return. The rate includes the wait for a molecule, so it can't exceed the collisions, and methods that all reach that limit may still differ on the barrier. Tunnelling, other conformers and a weakly bound molecule's free gliding are left out, so the spread isn't the whole error. These are single steps on an ideal face, and not rates of growth.", "celsius": [150, 250, 350], "pressures_Pa": {"precursor": 10, "inhibitor": 100, "co-reactant": 100}}, "surfaces": {"W(110)": {"is": "bare W(110)", "work_function_eV": {"r²SCAN+rVV10": 4.99}}, "Si₃N₄": {"is": "amorphous Si₃N₄ with 4.3 NH₂ and 4.3 NH per nm²", "note": "This is one patch of 1.2 nm² of one glass, whose sites differ from each other and from other patches'. Its top has tetrahedra that share an edge, which may be unusually reactive.", "slab's_band_edges_from_the_vacuum_eV": {"r²SCAN+rVV10": {"highest_filled": -4.53, "lowest_empty": -0.76}, "HSE06-D3(BJ)": {"highest_filled": -5.15, "lowest_empty": -0.75}}}}, "precursor_on_the_clean_surfaces": {"W(110)": {"cell": "1.13 nm², 64 atoms before the gas, 3×3 k-points and 510 eV", "doubts": ["Some of these results are doubtful; see the notes after them."], "whole_molecule": {"held_by": "4 bonds between its Mo and the face's W and 9 bonds between its C and the face's W", "shortest_distances_Å": {"its Mo to the face's W": 2.65, "its C to the face's W": 2.22}, "its_most_stretched_bond": "Mo–C, by 135%", "bader_charge_of_the_bound_molecule_e": -1.42, "binding_energy_eV": {"r²SCAN+rVV10": -4.71, "rev-vdW-DF2": -4.07, "optB88-vdW": -3.85, "spread": "0.86 eV (18%)"}, "vibrations": "calculated", "desorption": {"log10_rate_constant_per_second": {"r²SCAN+rVV10": [-39.1, -28.1, -20.8], "rev-vdW-DF2": [-31.5, -22.0, -15.6], "optB88-vdW": [-28.8, -19.8, -13.8], "spread": [10.3, 8.3, 7.0]}}}, "fastest_reaction_by_r²SCAN+rVV10_at_250_C": {"equation": "Mo(PhEt)₂ → C₁₆H₁₉Mo* + H*, by C–H scission", "doubts": ["Its top is the highest structure on the lowest way through all that DFT's search calculated, and may be no true saddle.", "Some of these results are doubtful; see the notes after them."], "sort": "scission of one of its C–H bonds", "lengths_at_its_top_Å": {"C–H, parting": 1.53}, "bader_charge_of_the_gas's_atoms_at_its_end_e": -2.12, "reaction_energy_eV": {"r²SCAN+rVV10": -5.21, "rev-vdW-DF2": -4.49, "optB88-vdW": -4.25, "spread": "0.96 eV (18%)"}, "vibrations": "calculated", "notes_on_the_results": {"doubts": ["An approximate top stands in for its transition state, so its rate is rough.", "On its path the molecule comes near its periodic image, so the values include that contact.", "Its reaction energy is that of a lower form of the product, to which no way was calculated."]}}, "notes_on_the_results": {"doubts": ["The bound molecule comes within 1.8 Å of its periodic image, so its energy includes that contact.", "The bound molecule has a bond far longer than in the gas (Mo–C, by 135%), so it's only loosely called whole. Its binding, and the barriers that count from it, are those of a molecule that has already opened or partly come apart."]}}}, "inhibitor_on_the_clean_surfaces": {"W(110)": {"cell": "1.13 nm², 64 atoms before the gas, 3×3 k-points and 540 eV", "whole_molecule": {"held_by": "1 bond between its O and the face's W", "shortest_distances_Å": {"its O to the face's W": 2.19}, "bader_charge_of_the_bound_molecule_e": 0.0, "binding_energy_eV": {"r²SCAN+rVV10": -1.14, "rev-vdW-DF2": -0.96, "optB88-vdW": -1.0, "spread": "0.18 eV (16%)"}, "vibrations": "calculated", "desorption": {"log10_prefactor_per_second_at_250_C": 16.3, "log10_rate_constant_per_second": {"r²SCAN+rVV10": [4.0, 6.3, 7.9], "rev-vdW-DF2": [6.1, 8.0, 9.4], "optB88-vdW": [5.6, 7.7, 9.1], "spread": [2.1, 1.7, 1.5]}}}, "fastest_reaction_by_r²SCAN+rVV10_at_250_C": {"equation": "EtOH → OEt* + H*, by O–H scission", "sort": "scission of its O–H bond", "lengths_at_its_top_Å": {"O–H, parting": 1.18}, "bader_charge_of_the_gas's_atoms_at_its_end_e": -1.14, "barrier_eV": {"r²SCAN+rVV10": 0.31, "rev-vdW-DF2": 0.32, "optB88-vdW": 0.37, "spread": "0.06 eV (19%)"}, "top_eV": {"r²SCAN+rVV10": -0.83, "rev-vdW-DF2": -0.65, "optB88-vdW": -0.63, "spread": "0.20 eV (24%)"}, "vibrations": "calculated", "log10_prefactor_per_second_at_250_C": 12.6}, "log10_rate_of_the_fastest_reaction_per_site_per_second": {"r²SCAN+rVV10": [5.6, 5.5, 5.5], "rev-vdW-DF2": [5.6, 5.5, 5.5], "optB88-vdW": [5.6, 5.5, 5.5], "spread": [0.0, 0.0, 0.0]}, "other_reactions": [{"equation": "EtOH → C₂H₅O* + H*, by C–H scission", "doubts": ["Some of these results are doubtful; see the notes after them."], "notes_on_the_results": {"doubts": ["Its reaction energy is that of a lower form of the product, to which no way was calculated."]}}]}, "Si₃N₄": {"cell": "1.16 nm², 105 atoms before the gas, 1×1 k-points and 540 eV", "whole_molecule": {"held_by": "1 hydrogen bond between its H and the face's N and 2 hydrogen bonds between its O and the face's H", "shortest_distances_Å": {"its H to the face's N": 1.91, "its O to the face's H": 2.01}, "bader_charge_of_the_bound_molecule_e": -0.04, "binding_energy_eV": {"r²SCAN+rVV10": -0.88, "rev-vdW-DF2": -0.81, "optB88-vdW": -0.9, "HSE06-D3(BJ)": -0.88, "ωB97M-V": -0.84, "spread": "0.09 eV (10%)"}, "vibrations": "calculated", "desorption": {"log10_prefactor_per_second_at_250_C": 16.6, "log10_rate_constant_per_second": {"r²SCAN+rVV10": [7.3, 9.1, 10.3], "rev-vdW-DF2": [8.1, 9.7, 10.8], "optB88-vdW": [7.1, 8.9, 10.1], "HSE06-D3(BJ)": [7.4, 9.1, 10.3], "ωB97M-V": [7.8, 9.5, 10.6], "spread": [1.0, 0.8, 0.7]}}}, "fastest_reaction_by_r²SCAN+rVV10_at_250_C": {"equation": "EtOH → OEt* + H*, by O–H scission, opening one of the face's Si–N bonds", "doubts": ["Some of these results are doubtful; see the notes after them."], "sort": "scission of its O–H bond", "lengths_at_its_top_Å": {"O–H, parting": 1.87, "N–Si, parting": 1.9, "H–N, forming": 1.02, "O–Si, forming": 2.41}, "bader_charge_of_the_gas's_atoms_at_its_end_e": -0.49, "barrier_eV": {"r²SCAN+rVV10": 1.29, "rev-vdW-DF2": 1.23, "optB88-vdW": 1.26, "HSE06-D3(BJ)": 1.37, "ωB97M-V": 1.35, "spread": "0.14 eV (11%)"}, "top_eV": {"r²SCAN+rVV10": 0.41, "rev-vdW-DF2": 0.42, "optB88-vdW": 0.36, "HSE06-D3(BJ)": 0.49, "ωB97M-V": 0.51, "spread": "0.15 eV (37%)"}, "vibrations": "calculated", "log10_prefactor_per_second_at_250_C": 11.8, "notes_on_the_results": {"doubts": ["Its reaction energy is that of a lower form of the product, to which no way was calculated."]}}, "log10_rate_of_the_fastest_reaction_per_site_per_second": {"r²SCAN+rVV10": [-4.8, -3.8, -3.2], "rev-vdW-DF2": [-4.9, -3.9, -3.7], "optB88-vdW": [-4.2, -3.3, -2.9], "HSE06-D3(BJ)": [-5.8, -4.6, -3.9], "ωB97M-V": [-6.0, -4.8, -3.9], "spread": [1.8, 1.5, 1.0]}, "other_reactions": [{"equation": "NH₂* + EtOH → OEt* + NH₃"}]}}, "inhibitor_layers": {"W(110)": {"form": "a layer of C₂H₅O from EtOH, held by O–W bonds (EtOH → C₂H₅O* + ½ H₂)", "molecules_in_the_cell": 10, "molecules_per_nm2": 6.7, "height_Å": 4.8, "bonds_to_the_face": {"O–W": {"for_each_molecule": 2.0, "mean_Å": 2.15}}, "share_of_the_face_hidden_from_above": 0.98, "widest_opening_from_above_Å": 0.6, "widest_opening_with_one_missing_Å": 1.3, "energy_of_adding_the_first_eV": {"r²SCAN+rVV10": -1.84, "rev-vdW-DF2": -1.68, "optB88-vdW": -1.75, "spread": "0.16 eV (9%)"}, "loss_by_heat": {"equation": "C₂H₅O* → C₂H₅* + O*", "doubts": ["Some of these results are doubtful; see the notes after them."], "top_eV": {"r²SCAN+rVV10": 0.79, "rev-vdW-DF2": 0.81, "optB88-vdW": 0.82, "spread": "0.03 eV (4%)"}, "reaction_energy_eV": {"r²SCAN+rVV10": -1.39, "rev-vdW-DF2": -1.13, "optB88-vdW": -1.13, "spread": "0.26 eV (19%)"}, "vibrations": "calculated and estimated", "log10_rate_of_crossing_its_top_per_molecule_per_second": {"r²SCAN+rVV10": [4.7, 6.3, 7.5], "rev-vdW-DF2": [4.4, 6.1, 7.3], "optB88-vdW": [4.2, 6.0, 7.2], "spread": [0.5, 0.3, 0.3]}, "notes_on_the_results": {"doubts": ["In C₂H₅O* → C₂H₅* + O* nothing was followed to the gas. Its products lie where the path ended, which may be far above their lowest places. So the molecule may decompose nearly as fast as it crosses that top.", "A path with a saddle 0.19 eV lower was passed over, for its poorer product or its other stages.", "The layer is crowded, in that its weakest molecule gains 1.1 eV less than a lone one in r²SCAN+rVV10. Any one molecule's loss can relieve that, so a fast loss may only thin the layer."]}}, "loss_by_H₂": {"equation": "C₂H₅O* + H₂ → EtOH + H*", "doubts": ["Some of these results are doubtful; see the notes after them."], "top_eV": {"r²SCAN+rVV10": 0.42, "rev-vdW-DF2": 0.43, "optB88-vdW": 0.49, "spread": "0.07 eV (17%)"}, "reaction_energy_with_the_by_product_in_the_gas_eV": {"r²SCAN+rVV10": 0.49, "rev-vdW-DF2": 0.5, "optB88-vdW": 0.67, "spread": "0.18 eV (37%)"}, "the_same_with_the_product_settled_to_a_lower_form_which_the_rates_do_not_use_eV": {"r²SCAN+rVV10": 0.35, "rev-vdW-DF2": 0.37, "optB88-vdW": 0.55, "spread": "0.20 eV (57%)"}, "vibrations": "calculated", "log10_rate_per_molecule_per_second": {"r²SCAN+rVV10": [-7.4, -3.5, -0.8], "rev-vdW-DF2": [-5.8, -2.1, 0.2], "optB88-vdW": [-6.4, -2.6, -0.3], "spread": [1.6, 1.4, 1.0]}, "notes_on_the_results": {"doubts": ["Its path passes through a minimum at -1.42 eV in r²SCAN+rVV10, and its rate includes the wait there, with another state's vibrations standing in for that minimum's.", "Its saddle is very loose, or another motion's.", "This is of H₂'s binding. No bound state of the whole molecule was found.", "The layer is crowded, in that its weakest molecule gains 1.1 eV less than a lone one in r²SCAN+rVV10. Any one molecule's loss can relieve that, so a fast loss may only thin the layer."]}}}, "Si₃N₄": {"form": "a layer of C₂H₅O and H from EtOH, held by O–Si bonds, in which each molecule has opened one of the face's own bonds (EtOH → C₂H₅O* + H*)", "doubts": ["Some of these results are doubtful; see the notes after them."], "molecules_in_the_cell": 2, "molecules_per_nm2": 1.7, "height_Å": 3.8, "bonds_to_the_face": {"O–Si": {"for_each_molecule": 1.0, "mean_Å": 1.65}}, "share_of_the_face_hidden_from_above": 0.34, "widest_opening_from_above_Å": 6.7, "widest_opening_with_one_missing_Å": 8.9, "face's_protons_left_in_the_cell": {"N–H": 17}, "energy_of_adding_the_first_eV": {"r²SCAN+rVV10": -1.98, "rev-vdW-DF2": -1.71, "optB88-vdW": -1.88, "HSE06-D3(BJ)": -1.9, "ωB97M-V": -1.98, "spread": "0.27 eV (14%)"}, "notes_on_the_results": {"doubts": ["By r²SCAN+rVV10 this form wouldn't be taken up in 100 s at 100 Pa and then stay for a second, between 100 and 300 °C, so the layer may not form.", "The layer that we call full hides 34% of the face, not counting the face's own groups, and has an opening 6.7 Å wide. One more molecule can be added, and only our criterion on its energy stops the layer there.", "Its first molecule's energy is -1.98 eV in r²SCAN+rVV10, where the separate calculation of its reactions on the clean face gave -1.26, at another site or in another pose or cell."]}}}, "precursor_on_a_full_layer": {"W(110)": {"note": "These take the layer as given, though r²SCAN+rVV10 doesn't show it to stay at 150 or 250 or 350 °C.", "cell": "1.48 nm², with 164 atoms in the slab and its layer, 2×2 k-points and a cutoff of 540 eV", "whole_molecule": {"held_by": "no bond or hydrogen bond, going by distances", "shortest_distances_Å": {"its H to an inhibitor's H": 2.18}, "height_of_its_Mo_above_the_undisturbed_layer's_highest_heavy_atom_Å": 3.7, "bader_charge_of_the_bound_molecule_e": 0.02, "binding_energy_eV": {"r²SCAN+rVV10": -0.73, "rev-vdW-DF2": -0.63, "optB88-vdW": -0.95, "spread": "0.32 eV (44%)"}, "vibrations": "estimated", "desorption": {"log10_prefactor_per_second_at_250_C": 18.4, "log10_rate_constant_per_second": {"r²SCAN+rVV10": [11.1, 12.5, "at once"], "rev-vdW-DF2": [12.2, "at once", "at once"], "optB88-vdW": [8.5, 10.4, 11.7], "spread": [3.7, null, null]}}}, "fastest_reaction_by_r²SCAN+rVV10_at_250_C": {"equation": "Mo(PhEt)₂ → C₁₆H₁₉Mo* + H*, by C–H scission", "doubts": ["Some of these results are doubtful; see the notes after them."], "sort": "scission of one of its C–H bonds", "lengths_at_its_top_Å": {"C–H, parting": 1.53}, "barrier_eV": {"r²SCAN+rVV10": 2.46, "rev-vdW-DF2": 2.64, "optB88-vdW": 2.71, "spread": "0.25 eV (10%)"}, "reaction_energy_eV": {"r²SCAN+rVV10": 0.67, "rev-vdW-DF2": 1.1, "optB88-vdW": 0.87, "spread": "0.43 eV (64%)"}, "vibrations": "estimated", "log10_prefactor_per_second_at_250_C": 12.1, "notes_on_the_results": {"doubts": ["By r²SCAN+rVV10 at 250 °C its H could return within a second, so its rate holds only if that H is carried off.", "Its saddle wasn't followed down to the reactants and the products."]}}, "log10_rate_of_the_fastest_reaction_per_site_per_second": {"r²SCAN+rVV10": [-21.5, -17.9, -15.4], "rev-vdW-DF2": [-24.8, -20.5, -17.6], "optB88-vdW": [-21.8, -15.6]}}, "Si₃N₄": "It wasn't calculated, since this layer isn't shown to stay at any of these temperatures, by any of the methods."}, "precursor_on_a_layer_with_one_molecule_missing": {"W(110)": {"note": "These take the layer as given, though r²SCAN+rVV10 doesn't show it to stay at 150 or 250 or 350 °C.", "cell": "1.48 nm², with 156 atoms in the slab and its layer, 2×2 k-points and a cutoff of 540 eV", "doubts": ["Some of these results are doubtful; see the notes after them."], "whole_molecule": {"held_by": "no bond or hydrogen bond, going by distances", "shortest_distances_Å": {"its H to an inhibitor's H": 2.22}, "height_of_its_Mo_above_the_undisturbed_layer's_highest_heavy_atom_Å": 3.4, "bader_charge_of_the_bound_molecule_e": 0.01, "binding_energy_eV": {"r²SCAN+rVV10": -0.72, "rev-vdW-DF2": -0.61, "optB88-vdW": -0.91, "spread": "0.30 eV (42%)"}, "vibrations": "estimated", "desorption": {"log10_prefactor_per_second_at_250_C": 18.4, "log10_rate_constant_per_second": {"r²SCAN+rVV10": [11.2, 12.6, "at once"], "rev-vdW-DF2": [12.6, "at once", "at once"], "optB88-vdW": [8.9, 10.8, 12.0], "spread": [3.7, null, null]}}}, "fastest_reaction_by_r²SCAN+rVV10_at_250_C": {"equation": "Mo(PhEt)₂ → C₁₆H₁₉Mo* + H*, by C–H scission", "doubts": ["Some of these results are doubtful; see the notes after them."], "sort": "scission of one of its C–H bonds", "lengths_at_its_top_Å": {"C–H, parting": 1.55}, "barrier_eV": {"r²SCAN+rVV10": 1.64, "rev-vdW-DF2": 1.74, "optB88-vdW": 1.84, "spread": "0.20 eV (12%)"}, "reaction_energy_eV": {"r²SCAN+rVV10": -0.35, "rev-vdW-DF2": 0.1, "optB88-vdW": -0.1, "spread": "0.45 eV (129%)"}, "vibrations": "estimated", "log10_prefactor_per_second_at_250_C": 12.1, "notes_on_the_results": {"doubts": ["By r²SCAN+rVV10 at 250 °C its H could return within a second, so its rate holds only if that H is carried off.", "Its saddle wasn't followed down to the reactants and the products.", "The search met a form of the layer that lies 0.21 eV below the one that it was given, and its energies count from that.", "The search moved inhibitors by up to 1.6 Å across the face, and the energies include that. No barrier to those moves was calculated, so the layer may block more than this shows."]}}, "log10_rate_of_the_fastest_reaction_per_site_per_second": {"r²SCAN+rVV10": [-11.8, -10.1, -8.8], "rev-vdW-DF2": [-14.4, -12.1], "optB88-vdW": [-11.8, -10.1, -8.8]}, "notes_on_the_results": {"doubts": ["The bound precursor comes within 2.5 Å of its periodic image, so its energy includes that contact.", "The search met a form of the layer that lies 0.21 eV below the one that it was given, and its energies count from that.", "The search took the layer to a still lower form. Relaxed alone in r²SCAN+rVV10, it lies 0.18 eV lower for the bound precursor, and that energy counts from it. No barrier to the layer's change was calculated."]}}, "Si₃N₄": "It wasn't calculated, since this layer isn't shown to stay at any of these temperatures, by any of the methods."}}